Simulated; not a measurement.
{"formula": "Ti2Nb4Zn3C3", "space_group": "C2/c", "property": "Bader charges", "method": {"name": "r²SCAN, with Bader's analysis of the density", "program": "our DFT code", "known_error": "In our tests on over 100 crystals, our DFT code's and VASP's mean charges of an element differed by 0.01 e in the median, and by about 0.3 e at most, in perchlorates, where our DFT code's match a calculation with all the electrons."}, "notes": ["A Bader charge is not an oxidation state: in a salt it's usually smaller, and in an alloy it also counts how the atoms share the space.", "Our own script averages the atoms' charges, and gives any maximum of the density on a bond between two like atoms of a non-metal or metalloid to those atoms.", "Electrons between the atoms, as in an electride, count as an atom's unless the density has a maximum there."], "structure": {"cell": {"a": 9.338, "b": 5.393, "c": 13.872, "beta": 102.91}, "sites": [["Ti", "8f", 0.0553, 0.0833, 0.9161], ["Nb", "8f", 0.1128, 0.4162, 0.0895], ["Nb", "8f", 0.2206, 0.4171, 0.4106], ["Zn", "4e", 0, 0.6056, 0.25], ["Zn", "8f", 0.1555, 0.0722, 0.2504], ["C", "4c", 0.25, 0.25, 0], ["C", "8f", 0.083, 0.2486, 0.5]], "relaxed_in": "r²SCAN", "starting_structure": "a calculated one from the Open Quantum Materials Database"}, "values": {"mean_charges_e": {"Ti": 1.49, "Nb": 1.28, "Zn": -0.73, "C": -1.96}, "mean_basin_volumes_Å3": {"Ti": 9.7, "Nb": 14.3, "Zn": 19.5, "C": 11.7}}, "ground_state": {"method": "r²SCAN", "program": "our DFT code", "energy_above_hull_meV_per_atom": 91, "magnetic_order": "none"}, "run_times": {"this_property": ["Our DFT code, r²SCAN single point with Bader charges (24 atoms, 300 k-points): 44 s on 16 vCPUs (Intel Xeon)."]}}